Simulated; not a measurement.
{"series": "Mg on In's site in different crystals", "what_changes": "the host, in order of its band gap", "about": "These values are gathered from the members' own records, and the series may have further members that aren't given here. A pair of members is compared in the methods that have both. The methods disagree on it if two put it in opposite orders, each by more than any stated margin, and it's otherwise too close to tell if one is within that margin. Signs are counted likewise. A percentage is null where the mean size is within the margin. Agreement between methods doesn't show that they're right.", "quantities": [{"quantity": "the donor level, at which it stops being positive, in eV below the conduction-band bottom", "methods_and_checks": ["Each member is one guest atom in a supercell at one k-point, corrected for the cell's size, and usually by a larger cell in r²SCAN, which in narrow gaps has four. With VASP its structures were searched for in PBEsol and relaxed in r²SCAN, with rVV10 where that is named. The hybrids HSE06 and DD-RSH-CAM, in our DFT code, start mainly from those and from each other's, and r²SCAN's levels are set against HSE06's band edges, so the three aren't independent. Spin–orbit coupling is left out. Where an element has several sites, members may be on different ones. A value that isn't settled is left out, and the members' own records have further doubts. On 104 measured levels r²SCAN was 14% of the gap off on average, which passed our mark. It missed on 3d metals on a site and in Ge. On 105 measured levels HSE06 was 13% of the gap off on average, which passed our mark. It missed on 3d metals on a site, on interstitials and in Ge. On 98 measured levels DD-RSH-CAM was 16% of the gap off on average, which passed our mark. It missed on 3d metals on a site, on interstitials, in Ge, on single acceptors, on interstitial hydrogen and on 3d metals. The tests of the method as it's run here weren't blind: the calculation, and our rules for which values count, were refined after results on those cases had been seen, though nothing was fitted to them. In earlier blind tests against measurement, all three passed our mark on hydrogen and missed it on single donors, and r²SCAN passed it on 3d metals and missed it on single acceptors. A level in the gap is never negative, so the tally of signs says nothing here."], "members": [{"member": "InN (P6_3mc)", "note": "None was found in r²SCAN and HSE06. It isn't settled in DD-RSH-CAM."}, {"member": "InSb (F-43m)", "note": "None was found in each method."}, {"member": "InAs (F-43m)", "note": "None was found in each method."}, {"member": "In3AlAs4 (P-43m)", "note": "None was found in each method."}, {"member": "InP (F-43m)", "note": "None was found in each method."}, {"member": "In2O3 (Ia-3)", "note": "It is (+1/−1) in each method. It was also given starting structures that our other runs suggested, which other members may have lacked.", "r²SCAN": 1.47, "HSE06": 1.39, "DD-RSH-CAM": 1.6}, {"member": "ZnInGaO4 (R3m)", "note": "It is (+1/−1) in HSE06. It isn't settled in r²SCAN.", "HSE06": 2.56, "DD-RSH-CAM": 2.87}, {"member": "InAl3As4 (P-43m)", "note": "None was found in each method."}, {"member": "InAlP2 (P-4m2)", "note": "None was found in r²SCAN and HSE06. It isn't settled in DD-RSH-CAM."}, {"member": "InAl3P4 (P-43m)", "note": "None was found in r²SCAN and HSE06. It isn't settled in DD-RSH-CAM."}, {"member": "InAl7N8 (Cm)", "note": "None is counted, though there may be one, in r²SCAN and HSE06. In DD-RSH-CAM a state came from a start with a further trapped hole, which r²SCAN wasn't given.", "DD-RSH-CAM": 4.59}], "agreement": {"margin": 0.05, "all methods": {"on_each_member's_sign": {"agree": 2, "disagree": 0}, "on_each_pair's_order": {"agree": 1, "disagree": 0}}, "HSE06 against DD-RSH-CAM": {"on_each_member's_sign": {"agree": 2, "disagree": 0}, "on_each_pair's_order": {"agree": 1, "disagree": 0}, "mean_difference": -0.26, "mean_absolute_difference_as_percent_of_the_mean_size": 11.6, "mean_absolute_difference_in_changes_between_members_as_percent_of_their_mean_size": 7.9}}}, {"quantity": "the acceptor level, at which it turns negative, in eV above the valence-band top", "methods_and_checks": ["Each member is one guest atom in a supercell at one k-point, corrected for the cell's size, and usually by a larger cell in r²SCAN, which in narrow gaps has four. With VASP its structures were searched for in PBEsol and relaxed in r²SCAN, with rVV10 where that is named. The hybrids HSE06 and DD-RSH-CAM, in our DFT code, start mainly from those and from each other's, and r²SCAN's levels are set against HSE06's band edges, so the three aren't independent. Spin–orbit coupling is left out. Where an element has several sites, members may be on different ones. A value that isn't settled is left out, and the members' own records have further doubts. On 104 measured levels r²SCAN was 14% of the gap off on average, which passed our mark. It missed on 3d metals on a site and in Ge. On 105 measured levels HSE06 was 13% of the gap off on average, which passed our mark. It missed on 3d metals on a site, on interstitials and in Ge. On 98 measured levels DD-RSH-CAM was 16% of the gap off on average, which passed our mark. It missed on 3d metals on a site, on interstitials, in Ge, on single acceptors, on interstitial hydrogen and on 3d metals. The tests of the method as it's run here weren't blind: the calculation, and our rules for which values count, were refined after results on those cases had been seen, though nothing was fitted to them. In earlier blind tests against measurement, all three passed our mark on hydrogen and missed it on single donors, and r²SCAN passed it on 3d metals and missed it on single acceptors. A level in the gap is never negative, so the tally of signs says nothing here."], "members": [{"member": "InN (P6_3mc)", "note": "A hydrogen-like model gives it in r²SCAN. A spread carrier makes it less sure in HSE06. It isn't settled in DD-RSH-CAM.", "r²SCAN": 0.05, "HSE06": 0.14}, {"member": "InSb (F-43m)", "note": "A hydrogen-like model gives it in each method.", "r²SCAN+rVV10": 0.02, "HSE06": 0.02, "DD-RSH-CAM": 0.02}, {"member": "InAs (F-43m)", "note": "A hydrogen-like model gives it in each method.", "r²SCAN+rVV10": 0.02, "HSE06": 0.02, "DD-RSH-CAM": 0.02}, {"member": "In3AlAs4 (P-43m)", "note": "A hydrogen-like model gives it in each method.", "r²SCAN+rVV10": 0.04, "HSE06": 0.04, "DD-RSH-CAM": 0.04}, {"member": "InP (F-43m)", "note": "A hydrogen-like model gives it in each method.", "r²SCAN+rVV10": 0.04, "HSE06": 0.04, "DD-RSH-CAM": 0.04}, {"member": "In2O3 (Ia-3)", "note": "It is (+1/−1) in each method. It was also given starting structures that our other runs suggested, which other members may have lacked.", "r²SCAN": 1.14, "HSE06": 1.22, "DD-RSH-CAM": 2.08}, {"member": "ZnInGaO4 (R3m)", "note": "It is (+1/−1) in HSE06. It rests on a trapped carrier's orbital in r²SCAN.", "r²SCAN": 0.61, "HSE06": 0.49, "DD-RSH-CAM": 1.7}, {"member": "InAl3As4 (P-43m)", "note": "A hydrogen-like model gives it in each method.", "r²SCAN": 0.09, "HSE06": 0.09, "DD-RSH-CAM": 0.09}, {"member": "InAlP2 (P-4m2)", "note": "It is probably shallower than is given in r²SCAN. A spread carrier makes it less sure in HSE06. It isn't settled in DD-RSH-CAM.", "r²SCAN": 0.07, "HSE06": 0.21}, {"member": "InAl3P4 (P-43m)", "note": "A hydrogen-like model gives it in r²SCAN and HSE06. It isn't settled in DD-RSH-CAM.", "r²SCAN": 0.14, "HSE06": 0.14}, {"member": "InAl7N8 (Cm)", "note": "It rests on a trapped carrier's orbital in r²SCAN. In DD-RSH-CAM a state came from a start with a further trapped hole, which r²SCAN wasn't given.", "r²SCAN": 1.01, "HSE06": 0.65, "DD-RSH-CAM": 1.25}], "agreement": {"margin": 0.05, "all methods": {"on_each_member's_sign": {"agree": 6, "disagree": 0, "too_close_to_tell": 5}, "on_each_pair's_order": {"agree": 28, "disagree": 2, "too_close_to_tell": 13}}, "DD-RSH-CAM against HSE06": {"on_each_member's_sign": {"agree": 4, "disagree": 0, "too_close_to_tell": 4}, "on_each_pair's_order": {"agree": 19, "disagree": 1, "too_close_to_tell": 8}, "mean_difference": 0.334, "mean_absolute_difference_as_percent_of_the_mean_size": 103.9, "mean_absolute_difference_in_changes_between_members_as_percent_of_their_mean_size": 112.5}, "r²SCAN against HSE06": {"on_each_member's_sign": {"agree": 6, "disagree": 0, "too_close_to_tell": 1}, "on_each_pair's_order": {"agree": 15, "disagree": 1, "too_close_to_tell": 5}, "mean_difference": 0.0243, "mean_absolute_difference_as_percent_of_the_mean_size": 26.9, "mean_absolute_difference_in_changes_between_members_as_percent_of_their_mean_size": 42.0}, "r²SCAN+rVV10 against HSE06": {"on_each_member's_sign": {"agree": 0, "disagree": 0, "too_close_to_tell": 4}, "on_each_pair's_order": {"agree": 0, "disagree": 0, "too_close_to_tell": 6}, "mean_difference": 0.0, "mean_absolute_difference_as_percent_of_the_mean_size": null, "mean_absolute_difference_in_changes_between_members_as_percent_of_their_mean_size": null}}}, {"quantity": "formation energy from the elements at 0 K, with the Fermi level in mid-gap, in eV", "methods_and_checks": ["The guest comes from its element at 0 K, and any atom that it replaces returns to its own, so no compound limits their chemical potentials. The Fermi level is in the middle of HSE06's gap, and each method has its own lowest charge there. The elements have r²SCAN's structures and magnetic orders in each method, but for weak moments and moves worth under 0.05 eV, and any change that r²SCAN found in a larger supercell is added in each. Unless it's noted otherwise, the r²SCAN and rev-vdW-DF2 values are VASP's, shifted by our DFT code's difference from it on single points in r²SCAN. The HSE06 value comes from the same code and supercells as its levels, with no dispersion forces. The rev-vdW-DF2 value comes from single points in VASP on r²SCAN's structures and spins, at each charge within 0.5 eV of the lowest in r²SCAN. HSE06's and rev-vdW-DF2's formation energies haven't been checked against measurements."], "members": [{"member": "InN (P6_3mc)", "r²SCAN": 0.21, "HSE06": 0.22, "rev-vdW-DF2": -0.09}, {"member": "InSb (F-43m)", "r²SCAN+rVV10": 0.07, "HSE06": 0.07, "rev-vdW-DF2": -0.09}, {"member": "InAs (F-43m)", "r²SCAN+rVV10": 0.05, "HSE06": 0.12, "rev-vdW-DF2": -0.12}, {"member": "In3AlAs4 (P-43m)", "r²SCAN+rVV10": -0.11, "HSE06": -0.05, "rev-vdW-DF2": -0.28}, {"member": "InP (F-43m)", "r²SCAN+rVV10": -0.17, "HSE06": -0.13, "rev-vdW-DF2": -0.42}, {"member": "In2O3 (Ia-3)", "note": "It was also given starting structures that our other runs suggested, which other members may have lacked.", "r²SCAN": -0.1, "HSE06": -0.21, "rev-vdW-DF2": -0.49}, {"member": "ZnInGaO4 (R3m)", "r²SCAN": -0.61, "HSE06": -0.67, "rev-vdW-DF2": -0.96}, {"member": "InAl3As4 (P-43m)", "r²SCAN": -0.33, "HSE06": -0.29, "rev-vdW-DF2": -0.51}, {"member": "InAlP2 (P-4m2)", "r²SCAN": -0.35, "HSE06": -0.34, "rev-vdW-DF2": -0.59}, {"member": "InAl3P4 (P-43m)", "r²SCAN": -0.13, "HSE06": -0.13, "rev-vdW-DF2": -0.37}, {"member": "InAl7N8 (Cm)", "note": "In DD-RSH-CAM a state came from a start with a further trapped hole, which r²SCAN wasn't given.", "r²SCAN": -1.43, "HSE06": -1.46, "rev-vdW-DF2": -1.64}], "agreement": {"margin": 0.1, "all methods": {"on_each_member's_sign": {"agree": 6, "disagree": 1, "too_close_to_tell": 4}, "on_each_pair's_order": {"agree": 43, "disagree": 0, "too_close_to_tell": 12}}, "rev-vdW-DF2 against HSE06": {"on_each_member's_sign": {"agree": 7, "disagree": 1, "too_close_to_tell": 3}, "on_each_pair's_order": {"agree": 43, "disagree": 0, "too_close_to_tell": 12}, "mean_difference": -0.245, "mean_absolute_difference_as_percent_of_the_mean_size": 72.9, "mean_absolute_difference_in_changes_between_members_as_percent_of_their_mean_size": 11.3}, "r²SCAN against HSE06": {"on_each_member's_sign": {"agree": 6, "disagree": 0, "too_close_to_tell": 1}, "on_each_pair's_order": {"agree": 18, "disagree": 0, "too_close_to_tell": 3}, "mean_difference": 0.02, "mean_absolute_difference_as_percent_of_the_mean_size": 7.8, "mean_absolute_difference_in_changes_between_members_as_percent_of_their_mean_size": 10.1}, "r²SCAN+rVV10 against HSE06": {"on_each_member's_sign": {"agree": 1, "disagree": 0, "too_close_to_tell": 3}, "on_each_pair's_order": {"agree": 4, "disagree": 0, "too_close_to_tell": 2}, "mean_difference": -0.0425, "mean_absolute_difference_as_percent_of_the_mean_size": null, "mean_absolute_difference_in_changes_between_members_as_percent_of_their_mean_size": 26.4}}}]}